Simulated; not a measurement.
{"formula": "SrSnSe2", "space_group": "P2_1/m", "property": "orbital make-up of the electronic states", "method": {"name": "r²SCAN+rVV10, with Löwdin's projections of the states", "program": "our DFT code", "known_error": "In our tests on 61 crystals, our DFT code and VASP agreed within 0.05 eV on a centre and 1 point on a share nine times in ten, but another choice of orbitals often changes a share by 10 to 60% of itself, and typically moves a centre by 0.1 eV, or by 0.3 for an early metal's d and 0.7 for a metal's p."}, "notes": ["Our DFT code projects the states on free atoms' orbitals, made orthogonal by Löwdin's method, and our own script averages over energy, so counts and shares are approximate.", "A shell's centre is the mean energy of the middle 80% of its filled states, over all its element's atoms, and its marks are the means around their 10% and 90% points. Its count includes its share of the bonds, so a formally empty shell has one too.", "Energies are from the valence-band top, and states are counted down to −17 eV. A shell may have gaps between its marks, so its centre is a mean and needn't be a level. Weight in a distant band can pull a mark far out, and the centre too.", "The shares of the highest filled and the lowest empty state are means over any states that are degenerate with them. Those within 0.3 eV can differ, since a flatter band nearby can outweigh that state.", "The rest of the states lies in shells that aren't named, such as most elements' outer s, or in no orbital, as between the atoms. Most metals' empty p shells aren't projected on, so their neighbours' counts and shares take in part of that weight.", "The empty d shell of Sr is projected on for the shares, and not for the counts.", "The d shell of Sr is wide enough to take in part of the neighbours' states, so its weight in the filled states can be too high.", "These states are calculated without spin–orbit coupling, which would split Se 4p and Sn 5p."], "caution": "The crystal's structure or ground state is in some doubt; see the notes after the results.", "values": {"filled_shells": {"Sn 5s": {"electrons_per_atom": 1.9, "centre_eV": -6.02, "lower_mark_eV": -8.6, "upper_mark_eV": -1.0}, "Sn 5p": {"electrons_per_atom": 1.7, "centre_eV": null, "lower_mark_eV": null, "upper_mark_eV": -1.5}, "Se 4p": {"electrons_per_atom": 5.0, "centre_eV": -2.77, "lower_mark_eV": -4.8, "upper_mark_eV": -1.5}}, "shares_within_0.3_eV_of_the_valence_band_top_percent": {"Se 4p": 55, "Sn 5s": 31, "Sn 5p": 6, "Sr 4d": 5, "the rest": 3}, "shares_within_0.3_eV_of_the_conduction_band_bottom_percent": {"Sn 5p": 76, "Se 4p": 6, "Sn 5s": 2, "Sr 4d": 1, "the rest": 15}, "shares_of_the_highest_filled_state_percent": {"Se 4p": 57, "Sn 5s": 36, "Sr 4d": 5, "the rest": 3}, "shares_of_the_lowest_empty_state_percent": {"Sn 5p": 78, "Se 4p": 4, "the rest": 18}}, "structure": {"cell": {"a": 4.396, "b": 4.315, "c": 12.319, "beta": 90.78}, "sites": [["Sr", "2e", 0.2524, 0.25, 0.1286], ["Sn", "2e", 0.2283, 0.25, 0.6245], ["Se", "2e", 0.1962, 0.25, 0.3778], ["Se", "2e", 0.246, 0.25, 0.8729]], "relaxed_in": "r²SCAN+rVV10", "starting_structure": "a calculated one from the Open Quantum Materials Database"}, "ground_state": {"method": "r²SCAN+rVV10", "program": "our DFT code", "energy_above_hull_meV_per_atom": 41, "magnetic_order": "none"}, "notes_on_the_results": {"notes": ["Part of Sn 5p lies far down, among the s bands, which pull its lower mark down to −11.8 eV, and can pull its centre too, which comes out at −4.09 eV, so neither is given as a value.", "The remaining notes are on the crystal's structure and ground state.", "Another structure of this formula, one from Alexandria in space group Cm, lies 23 meV per atom below the crystal.", "At its size, the gap in r²SCAN+rVV10 is typically 20 to 40% too narrow, by our tests, and can be under half the real one."]}, "run_times": {"this_property": ["Our DFT code, r²SCAN+rVV10 single point with density of states, 2 runs (8 atoms, 147 k-points, 845-point k-mesh for the density of states): 17 to 25 s each on 16 vCPUs (AMD EPYC).", "Of these, the runs added for the analysis of the shells (methods run: r²SCAN+rVV10) used 4.5 vCPU-minutes.", "Of these, the runs added for the analysis of the band edges (methods run: r²SCAN+rVV10) used 6.7 vCPU-minutes.", "A calculation may also rest on runs that weren't added for it."]}}